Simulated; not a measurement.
{"material": "amorphous SiO₂/largely crystalline HfO₂ with an oxide layer of 50% Dy and 50% Nd", "family": "dipole layers between amorphous silica and largely crystalline hafnia", "design": {"dopant": "Dy", "codopant": "Nd", "share": 50}, "added_cations_1e14_per_cm2": {"Dy": 3.63, "Nd": 3.63}, "method": "Learned potentials made this structure. NEP89 quenched the two films, and PET-MAD relaxed them, and then, with every mass set to 25 u, melted the middle of the stack at 5000 K, held it at 3200 K for 4.5 ps, cooled it to 1400 K in 9 ps and then to 100 K, and relaxed it. r²SCAN in our DFT code at 500 eV (PAW, Γ point, dipole correction) then relaxed it for up to 12 steps, towards 0.12 eV/Å. Atoms tagged 0 stayed where the potentials put them, and those tagged 2 moved as one body. The undoped stacks' and crystalline oxides' values were calculated beforehand in our DFT code, with the same PAW files. A threshold shift is the vacuum step of a blank, which is the same stack with a layer of HfO₂, less this stack's. The learned potential is poor for open 4f shells, so it melted Y in place of Dy, and only the DFT relaxation tells the two apart. There Dy is trivalent, with its 4f electrons held in the core, so their levels are left out of the gap. The learned potential is poor for open 4f shells, so it melted La in place of Nd, and only the DFT relaxation tells the two apart. There Nd is trivalent, with its 4f electrons held in the core, so their levels are left out of the gap.", "check_against_measurements": "This method missed its check: for six elements, differences between mean shifts were 0.32 V off, where 0.25 was allowed and predicting no change gives 0.44. That supports a large change's direction, and not its size. The other quantities are unchecked. Measured with Dy alone, in other stacks: about −0.25 V from a 1 nm cap, of which an unknown share reached the interface (Van Elshocht et al., Journal of Vacuum Science and Technology B 27, 209, 2009). No measured shift was compared for Nd.", "limits": "There is no silicon channel, gate metal or fixed charge, and the layer was put at the interface by hand. The potentials have no explicit long-range electrostatics. PET-MAD's energies favour large dipoles more than r²SCAN's do, so it probably exaggerates differences between layers. The slab's free faces can set its gap. The melt's height is fixed by an assumed volume for each oxide, which the added thickness mostly repeats.", "note": "This is one small glass. Its step scatters from glass to glass by 0.6 to 1.2 V, depending on the layer, so only the mean of many is a prediction. A state's shares are as our DFT code divides it among the atoms, and another division would give other shares.", "caution": "Some of these results are doubtful; see the notes after them.", "zero_of_the_shifts": "The blank only adds HfO₂ to HfO₂, which should shift nothing, yet its vacuum step lies 0.26 ± 0.05 V from that of the stack with no layer, for an unknown cause. So the zero of these shifts is unsure by about that much, and those from the blank were mostly more negative than the measured ones.", "threshold_shift_of_all_cells_V": {"mean": -0.592, "standard_error": 0.069, "cells": 128, "mean_from_the_stack_with_no_layer": -0.327}, "r2SCAN": {"vacuum_step_hafnia_less_silica_eV": -0.742, "slab_gap_eV": 4.177, "highest_filled_state_shares": {"Si": 0.0, "O": 0.96, "Hf": 0.04, "Dy": 0.0, "Nd": 0.0}, "lowest_empty_state_shares": {"Si": 0.01, "O": 0.49, "Hf": 0.45, "Dy": 0.02, "Nd": 0.04}, "threshold_shift_V": -0.784, "largest_force_left_eV_per_angstrom": 0.075, "dopants": {"Dy": {"effective_coordination_number": 5.23, "oxygen_bond_angstrom": 2.262, "share_of_its_oxygens_on_Si": 0.59, "share_of_its_oxygens_on_Hf": 0.5}, "Nd": {"effective_coordination_number": 5.7, "oxygen_bond_angstrom": 2.425, "share_of_its_oxygens_on_Si": 0.55, "share_of_its_oxygens_on_Hf": 0.5}}, "Si_O_Si_bridges": 40, "oxygens_on_one_Si": 16, "O_O_bonds": 0}, "structure_from_the_learned_potentials": {"cell_angstrom": [10.5, 10.5, 30.0], "elements": "Si Si O O Si O Si O Si Si O O O O O O Si O O Si O O Si O O O O O Si O O O O Si O O Si Si O O Si O Si Si O O Si Si O O O O O O Si O O O O O O O Si O O Si O Si Si O O Si O O O Hf Hf O Hf Hf O Hf Hf O O O O O O Hf O O O O O O O O O Hf Hf O O O Hf Hf O O O Hf O O O O Hf O Hf O O Hf Hf O Hf Hf Hf Hf O O O O O Hf O Hf O O O O O Hf O O O Hf Dy O Dy Nd O O Nd O Dy O Nd Dy O Nd O O O O O O", "tags": "10101111000111100010000110110000000110011110001110101001110001100001000111221222111212212211122122212112111212222121112212112121112222112121112211111111111111111111", "positions_angstrom": [[0.487, 8.618, 13.569], [3.743, 7.962, 6.464], [4.57, 0.743, 16.075], [6.683, 7.696, 8.36], [9.979, 4.554, 14.789], [1.292, 7.909, 9.769], [6.923, 1.022, 12.082], [2.708, 5.623, 9.551], [7.82, 4.75, 7.518], [2.595, 2.684, 7.794], [5.491, 1.182, 6.631], [5.436, 0.665, 18.547], [3.967, 7.931, 14.895], [6.387, 2.595, 11.877], [6.216, 10.479, 11.033], [7.615, 5.301, 9.036], [2.109, 6.927, 8.774], [10.08, 1.79, 8.63], [6.24, 6.616, 10.83], [6.416, 6.373, 9.244], [4.412, 10.348, 8.593], [3.906, 3.559, 8.113], [4.159, 0.345, 7.057], [1.948, 1.126, 14.562], [6.616, 0.847, 13.644], [9.396, 4.462, 7.354], [4.222, 7.048, 12.4], [4.482, 4.068, 10.625], [6.806, 7.455, 6.748], [1.114, 6.364, 7.642], [6.284, 1.548, 9.127], [2.072, 2.208, 9.23], [2.573, 7.153, 5.612], [4.028, 4.717, 9.234], [5.128, 5.672, 8.581], [0.144, 3.725, 10.502], [10.146, 8.069, 9.849], [6.64, 1.864, 7.562], [7.368, 5.939, 6.492], [8.812, 4.983, 13.658], [9.934, 0.17, 11.532], [10.104, 5.811, 15.797], [1.179, 0.211, 15.658], [9.496, 8.738, 6.82], [3.752, 9.564, 6.164], [1.523, 3.654, 7.121], [4.999, 3.484, 12.024], [0.552, 2.356, 9.805], [3.764, 9.649, 13.024], [0.493, 5.216, 5.425], [5.629, 4.835, 12.795], [6.892, 3.44, 7.285], [9.791, 7.578, 13.5], [9.544, 8.254, 8.381], [1.056, 6.641, 6.05], [9.633, 6.834, 10.695], [9.713, 9.501, 10.492], [9.326, 3.308, 15.597], [3.296, 7.754, 8.029], [2.926, 1.389, 6.903], [8.011, 1.134, 7.164], [4.027, 1.218, 10.784], [3.44, 8.086, 13.377], [10.473, 7.84, 5.867], [5.292, 7.533, 6.132], [9.605, 1.288, 7.136], [10.063, 10.273, 6.755], [5.174, 0.601, 9.87], [0.107, 3.94, 6.416], [7.954, 8.522, 6.278], [10.096, 2.412, 6.028], [5.739, 6.446, 12.366], [0.734, 9.202, 15.059], [3.167, 10.469, 19.52], [1.965, 3.984, 22.758], [8.684, 0.483, 24.14], [9.185, 1.943, 17.405], [4.683, 7.489, 22.565], [3.438, 0.486, 24.15], [6.098, 2.235, 23.04], [5.025, 3.638, 15.722], [3.942, 9.851, 17.62], [2.104, 1.689, 19.247], [9.935, 3.988, 22.554], [0.978, 2.614, 20.761], [9.934, 0.486, 22.558], [4.734, 2.239, 24.516], [7.527, 9.028, 15.231], [4.683, 0.489, 22.562], [0.851, 5.736, 23.04], [8.397, 0.177, 18.261], [8.587, 6.081, 20.122], [8.582, 8.755, 20.186], [9.932, 7.487, 22.555], [1.964, 7.488, 22.76], [2.085, 10.121, 16.873], [9.982, 2.238, 24.514], [7.542, 9.236, 24.564], [7.541, 5.731, 24.569], [7.579, 9.065, 17.32], [6.098, 9.236, 23.042], [5.316, 4.033, 18.5], [2.97, 2.415, 17.617], [2.291, 2.236, 24.575], [10.26, 7.387, 20.398], [9.508, 0.197, 20.232], [0.167, 6.938, 18.53], [2.292, 9.236, 24.575], [0.501, 9.292, 20.855], [3.436, 7.486, 24.152], [7.213, 0.485, 22.748], [4.684, 3.993, 22.564], [1.963, 0.486, 22.762], [5.928, 9.26, 20.834], [0.851, 2.235, 23.044], [7.223, 2.26, 16.799], [9.906, 3.78, 20.455], [3.457, 7.904, 17.859], [9.983, 9.232, 24.514], [8.687, 7.482, 24.141], [5.108, 3.846, 20.44], [7.54, 2.233, 24.563], [4.916, 0.543, 20.468], [6.988, 7.439, 20.353], [0.85, 9.235, 23.043], [8.245, 7.152, 14.816], [7.214, 3.986, 22.75], [2.824, 5.53, 16.248], [10.347, 0.947, 16.155], [5.612, 8.966, 16.841], [7.21, 7.484, 22.756], [3.436, 3.985, 24.151], [9.982, 5.733, 24.511], [8.686, 3.983, 24.139], [0.591, 5.607, 20.952], [8.849, 2.08, 20.532], [4.733, 5.736, 24.526], [6.888, 7.357, 18.39], [2.29, 5.736, 24.571], [5.223, 2.326, 17.287], [3.665, 2.42, 20.353], [5.923, 5.727, 20.881], [4.735, 9.238, 24.521], [6.096, 5.733, 23.047], [10.256, 5.27, 11.926], [0.599, 1.236, 11.056], [2.701, 0.971, 12.407], [1.469, 7.384, 16.74], [8.568, 0.946, 11.884], [1.834, 7.804, 13.137], [2.725, 3.45, 15.275], [6.11, 2.216, 20.915], [8.782, 5.846, 17.771], [6.686, 7.172, 13.438], [7.062, 3.442, 14.665], [5.504, 9.779, 14.707], [9.58, 3.747, 18.41], [4.895, 6.339, 16.798], [0.209, 1.036, 18.822], [3.85, 2.854, 12.983], [0.314, 10.014, 12.743], [0.792, 4.328, 13.864], [7.25, 5.746, 15.943], [8.976, 7.811, 16.727]]}, "structure_after_r2SCAN": {"cell_angstrom": [10.5, 10.5, 30.0], "elements": "Si Si O O Si O Si O Si Si O O O O O O Si O O Si O O Si O O O O O Si O O O O Si O O Si Si O O Si O Si Si O O Si Si O O O O O O Si O O O O O O O Si O O Si O Si Si O O Si O O O Hf Hf O Hf Hf O Hf Hf O O O O O O Hf O O O O O O O O O Hf Hf O O O Hf Hf O O O Hf O O O O Hf O Hf O O Hf Hf O Hf Hf Hf Hf O O O O O Hf O Hf O O O O O Hf O O O Hf Dy O Dy Nd O O Nd O Dy O Nd Dy O Nd O O O O O O", "tags": "10101111000111100010000110110000000110011110001110101001110001100001000111221222111212212211122122212112111212222121112212112121112222112121112211111111111111111111", "positions_angstrom": [[0.433, 8.445, 13.448], [3.743, 7.962, 6.464], [4.609, 0.317, 15.873], [6.683, 7.696, 8.36], [9.992, 4.309, 14.635], [1.299, 7.934, 9.747], [6.917, 0.916, 12.059], [2.706, 5.622, 9.549], [7.82, 4.75, 7.518], [2.595, 2.684, 7.794], [5.491, 1.182, 6.631], [5.495, 0.209, 18.304], [3.773, 7.727, 14.77], [6.358, 2.49, 11.931], [6.237, 10.396, 10.972], [7.615, 5.301, 9.036], [2.109, 6.927, 8.774], [10.08, 1.79, 8.63], [6.256, 6.579, 10.84], [6.416, 6.373, 9.244], [4.412, 10.348, 8.593], [3.906, 3.559, 8.113], [4.159, 0.345, 7.057], [1.984, 0.883, 14.486], [6.614, 0.635, 13.597], [9.396, 4.462, 7.354], [4.14, 6.834, 12.3], [4.49, 4.038, 10.61], [6.806, 7.455, 6.748], [1.114, 6.364, 7.642], [6.284, 1.548, 9.127], [2.072, 2.208, 9.23], [2.573, 7.153, 5.612], [4.028, 4.717, 9.234], [5.128, 5.672, 8.581], [0.162, 3.669, 10.515], [10.147, 8.035, 9.838], [6.64, 1.864, 7.562], [7.368, 5.939, 6.492], [8.855, 4.772, 13.487], [9.914, 0.112, 11.522], [10.086, 5.6, 15.614], [1.199, -0.06, 15.546], [9.496, 8.738, 6.82], [3.752, 9.564, 6.164], [1.523, 3.654, 7.121], [4.958, 3.385, 12.002], [0.559, 2.308, 9.817], [3.709, 9.438, 12.846], [0.493, 5.216, 5.425], [5.638, 4.721, 12.784], [6.892, 3.44, 7.285], [9.728, 7.415, 13.386], [9.544, 8.254, 8.381], [1.056, 6.641, 6.05], [9.662, 6.764, 10.63], [9.665, 9.442, 10.494], [9.32, 3.082, 15.442], [3.296, 7.754, 8.029], [2.926, 1.389, 6.903], [8.011, 1.134, 7.164], [4.078, 1.219, 10.783], [3.33, 7.898, 13.228], [10.473, 7.84, 5.867], [5.292, 7.533, 6.132], [9.605, 1.288, 7.136], [10.063, 10.273, 6.755], [5.193, 0.578, 9.857], [0.107, 3.94, 6.416], [7.954, 8.522, 6.278], [10.096, 2.412, 6.028], [5.688, 6.327, 12.344], [0.807, 8.903, 14.954], [3.208, 10.064, 19.288], [1.994, 3.563, 22.525], [8.713, 0.062, 23.907], [9.174, 1.612, 17.216], [4.712, 7.067, 22.332], [3.467, 0.064, 23.917], [6.128, 1.813, 22.806], [5.025, 3.27, 15.528], [3.962, 9.452, 17.388], [2.133, 1.261, 18.971], [9.964, 3.566, 22.321], [1.029, 2.179, 20.527], [9.963, 0.065, 22.325], [4.763, 1.817, 24.283], [7.632, 8.844, 15.184], [4.712, 0.068, 22.329], [0.88, 5.314, 22.807], [8.384, -0.123, 18.083], [8.609, 5.704, 19.9], [8.582, 8.35, 19.81], [9.962, 7.065, 22.322], [1.993, 7.066, 22.527], [2.068, 9.89, 16.8], [10.011, 1.816, 24.281], [7.571, 8.815, 24.331], [7.57, 5.31, 24.336], [7.533, 8.725, 17.265], [6.128, 8.814, 22.809], [5.346, 3.623, 18.282], [2.972, 2.087, 17.371], [2.32, 1.814, 24.342], [10.28, 6.978, 20.154], [9.528, -0.192, 19.99], [0.206, 6.502, 18.302], [2.321, 8.814, 24.341], [0.497, 8.887, 20.609], [3.465, 7.064, 23.919], [7.242, 0.064, 22.515], [4.713, 3.571, 22.331], [1.992, 0.064, 22.529], [5.97, 8.852, 20.607], [0.88, 1.814, 22.81], [7.232, 1.959, 16.581], [9.969, 3.363, 20.238], [3.444, 7.537, 17.673], [10.012, 8.81, 24.281], [8.716, 7.06, 23.908], [5.106, 3.43, 20.213], [7.569, 1.811, 24.33], [4.943, 0.138, 20.232], [6.982, 7.014, 20.15], [0.879, 8.813, 22.81], [8.253, 6.931, 14.753], [7.243, 3.564, 22.516], [2.821, 5.237, 16.081], [10.322, 0.652, 15.936], [5.616, 8.492, 16.603], [7.239, 7.062, 22.523], [3.465, 3.564, 23.918], [10.011, 5.311, 24.278], [8.716, 3.561, 23.906], [0.616, 5.199, 20.721], [8.886, 1.688, 20.32], [4.762, 5.315, 24.293], [6.78, 6.902, 18.21], [2.319, 5.314, 24.338], [5.255, 1.942, 17.046], [3.692, 1.986, 20.089], [5.964, 5.291, 20.663], [4.764, 8.816, 24.287], [6.125, 5.312, 22.814], [10.382, 5.254, 11.898], [0.606, 1.143, 11.031], [2.698, 0.815, 12.352], [1.5, 7.027, 16.548], [8.564, 0.923, 11.853], [1.73, 7.612, 12.892], [2.745, 3.188, 15.15], [6.126, 1.807, 20.674], [8.781, 5.458, 17.604], [6.544, 7.124, 13.458], [7.088, 3.259, 14.539], [5.592, 9.397, 14.512], [9.614, 3.388, 18.207], [4.9, 6.055, 16.621], [0.215, 0.665, 18.588], [3.765, 2.77, 12.916], [0.25, 9.902, 12.734], [0.851, 4.096, 13.788], [7.225, 5.435, 15.741], [8.911, 7.468, 16.666]]}, "notes_on_the_results": {"known_limit": "Where our DFT code holds a lanthanide's 4f shell in the core, it uses pslibrary's PAW files with an added f projector. That projector was set by agreement with VASP, so a repeat in VASP isn't wholly independent. "}, "run_times": ["melt and quench of 2 cells with the learned potential PET-MAD, 64 runs (164 atoms): 3,372 to 6,911 s each on 4 vCPUs (AMD EPYC).", "r²SCAN relaxation in our DFT code, 128 runs (164 atoms): 130 to 1,704 s each on 16 vCPUs (AMD EPYC, Intel Xeon).", "HSE06 single point in our DFT code, 4 runs (164 atoms): 450 to 790 s each on 16 vCPUs (AMD EPYC)."]}